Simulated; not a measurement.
{"formula": "CsMnPO3F3", "space_group": "C222_1", "property": "magnetic ground state among collinear orders", "method": {"name": "r²SCAN+U (U = 1.7 eV on Mn)", "program": "dft", "known_error": "On oxides and halides with a U in our tests, it told rightly whether a magnet has a net moment or is an antiferromagnet in 158 of 184, missed measured ordered moments by 0.3 μB on average, and gave an order to 10 of 11 that really have none. Its competing phases and elements may have used any of our builds. Put on one zero, their energies agreed within 0.13 meV per atom in nine of ten, but about one magnetic run in fifty ended in another state."}, "notes": ["The moments are spins alone, and a site's is that within a sphere whose radius is about 0.4 of its atom's shortest bond.", "A label such as F1 counts that element's sites, in the structure's order.", "A real form can lie above another if it is made at high pressure or temperature. DFT can also misrank two forms, as r²SCAN puts rutile above anatase, and hcp Co above bcc.", "In our tests on oxides, the gap in r²SCAN with a U missed measured ones by 0.5 eV on average, and was about as often too wide as too narrow."], "caution": "Some of these results are doubtful; see the notes after them.", "values": {"magnetic_order": "antiferromagnetic", "kind_of_order_is_decided_in_this_method": true, "net_moment_μB_per_formula_unit": 0.0, "site_moments_μB": {"Mn": [3.25, -3.25], "F1": [0.05, -0.05]}, "list_of_orders": [{"order": "the ground state's order (spins opposed in all of the Mn–Mn pairs at 3.59 Å, none at 3.96 Å and none at 6.11 Å)", "energy_meV_per_magnetic_atom": -1.0}, {"order": "parallel spins", "energy_meV_per_magnetic_atom": 0}, {"order": "spins opposed in all of the Mn–Mn pairs at 3.59 Å, none at 3.96 Å and all at 6.11 Å", "energy_meV_per_magnetic_atom": 1.3}, {"order": "spins opposed in none of the Mn–Mn pairs at 3.59 Å, none at 3.96 Å and all at 6.11 Å", "energy_meV_per_magnetic_atom": 1.7}, {"order": "spins opposed in all of the Mn–Mn pairs at 3.59 Å, all at 3.96 Å and none at 6.11 Å", "energy_meV_per_magnetic_atom": 3.7}]}, "structure": {"cell": {"a": 9.795, "b": 11.626, "c": 10.031}, "sites": [["Cs", "4a", 0.2324, 0, 0], ["Cs", "4b", 0, 0.7227, 0.25], ["Mn", "8c", 0.1284, 0.3667, 0.1225], ["P", "8c", 0.1333, 0.2142, 0.3905], ["O", "8c", 0.0348, 0.3027, 0.4508], ["O", "8c", 0.1525, 0.2254, 0.2415], ["O", "8c", 0.2362, 0.2853, 0.9691], ["F", "4a", 0.6016, 0, 0], ["F", "4b", 0, 0.452, 0.25], ["F", "8c", 0.0618, 0.096, 0.4142], ["F", "8c", 0.2238, 0.0713, 0.7009]], "relaxed_in": "r²SCAN+U (U = 1.7 eV on Mn)", "starting_structure": "a measured one from the Crystallography Open Database"}, "ground_state": {"method": "r²SCAN+U", "program": "dft", "energy_above_hull_meV_per_atom": 7}, "notes_on_the_results": {"notes": ["By their coarse meshes of k-points, the list's energies can be several meV off.", "The crystal lies 7 meV per atom above another structure of this formula, a measured one (COD 7022086) in space group P2_1.", "Spins are opposed in all of the Mn–Mn pairs at 3.59 Å and in none at 3.96 Å. The spins form alternating (100) layers, 2.5 Å apart. The pairs that F bridges at over 140° are Mn–F–Mn at 3.96 Å (165°), all parallel.", "This is the lowest state found from nine collinear starts. The list's distances and energies, per Mn, are from rougher runs with fewer k-points, on the structure relaxed from parallel spins. With the full k-points, and relaxed only where that promised a gain, this state lies 1.0 meV per Mn below parallel spins. Relaxing this order promised next to no gain, so its structure is the one to which the parallel start relaxed. The list leaves out further states, from +2.8 up.", "The electrons with a U may settle in several states, and this is the lowest that a search found in this cell."]}}